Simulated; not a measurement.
{"formula": "NaCu2TaSe4", "space_group": "P-42m", "property": "effective masses", "method": {"name": "r²SCAN+rVV10 without spin–orbit coupling or phonons, as the bare bands' conductivity masses, averaged over each edge's carriers at 300 K", "program": "The DFT code and BoltzTraP2 26.3.1", "known_error": "In our tests against HSE06 with spin–orbit coupling, r²SCAN's mean masses were 8% off for the electrons of 12 semiconductors and 13% off for the holes of nine, which were mostly too light."}, "notes": ["A carrier's mass is the harmonic mean over directions.", "The distance to the next band is the least at one k-point, among the states within 0.1 eV of the edge.", "Spin–orbit coupling on its heavy atoms can change the masses markedly.", "Values are capped at 50 mₑ. A heavier mass is only rough, and the interpolation's noise can make it far too light.", "The remaining notes are on the crystal's structure and ground state.", "r²SCAN+rVV10 puts Cu's and Ag's filled d levels too high, so such a compound's gap is typically 0.6 to 1.1 eV too narrow, and can close."], "structure": {"cell": {"a": 5.631, "c": 6.999}, "sites": [["Na", "1a", 0, 0, 0], ["Cu", "2f", 0.5, 0, 0.5], ["Ta", "1c", 0, 0, 0.5], ["Se", "4n", 0.2507, 0.2507, 0.3011]], "relaxed_in": "r²SCAN+rVV10", "starting_structure": "a calculated one from the Open Quantum Materials Database"}, "values": {"electron_mass_mₑ": 1.0, "electron_masses_by_direction_mₑ": {"in the ab plane": 1.3, "along c": 0.76}, "electron_density_of_states_mass_mₑ": 1.7, "effective_density_of_conduction_states_at_300_K_per_cm3": 5.6e+19, "conduction_bottom_at": "X", "distance_to_the_next_conduction_band_eV": 0.64, "hole_mass_mₑ": 0.82, "hole_masses_by_direction_mₑ": {"in the ab plane": 0.55, "along c": "over 50"}, "hole_density_of_states_mass_mₑ": 2.2, "effective_density_of_valence_states_at_300_K_per_cm3": 8.1e+19, "valence_top_at": "M", "distance_to_the_next_valence_band_eV": 0.27}, "ground_state": {"method": "r²SCAN+rVV10", "program": "dft", "energy_above_hull_meV_per_atom": 42, "magnetic_order": "none"}, "notes_on_the_results": {"notes": ["Holes, whose edge lies at M: 0.55 mₑ in the ab plane and 3800 along c, with a harmonic mean of 0.82. Their density-of-states mass, with all bands and valleys, is 2.18 mₑ. At the edge's own wavevector, the next band lies 0.55 eV lower. Among the states within 0.1 eV of the edge, that vertical distance falls to about 0.27 eV."]}, "run_times": {"this_property": ["r²SCAN+rVV10 single point with band energies, 2 runs (8 atoms, 48 k-points): 10 s (bands at 1 k-point) and 19 s (bands at 39 k-points) on 4 vCPUs (Intel Xeon).", "r²SCAN+rVV10 single point with band energies, 4 runs (8 atoms, 48 k-points): from 14 s (bands at 165 k-points) to 28 s (bands at 320 k-points) on 16 vCPUs (AMD EPYC), summing to 77 s.", "BoltzTraP2, band interpolation and Boltzmann transport (8 atoms, 5 bands, 408 irreducible k-points): 5 s on 4 vCPUs (AMD EPYC).", "Together these used 23 vCPU-minutes."]}}